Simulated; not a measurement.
{"formula": "Na6MnBr6Cl2", "space_group": "Fm-3m", "property": "orbital make-up of the electronic states", "method": {"name": "r²SCAN+U+rVV10 (U = 1.7 eV on Mn), with Löwdin's projections of the states", "program": "our DFT code", "known_error": "In our tests on eleven compounds of Cr to Ni, VASP's U, which acts on other orbitals than our DFT code's, gave the d states 1 to 9 points more of the valence edge, in one made the lowest empty state another band's, and moved the d states' centre up by up to 0.4 eV and the anion's p down by up to 0.6 in the five where those were compared, while another choice of orbitals often changes a share by 10 to 60% of itself."}, "notes": ["Our DFT code projects the states on free atoms' orbitals, made orthogonal by Löwdin's method, and our own script averages over energy, so counts and shares are approximate.", "A shell's centre is the mean energy of the middle 80% of its filled states, over all its element's atoms, and its marks are the means around their 10% and 90% points. Its count includes its share of the bonds, so a formally empty shell has one too.", "Energies are from the valence-band top, and states are counted down to −12 eV, or −17 for Br 4p and Cl 3p. A shell may have gaps between its marks, so its centre is a mean and needn't be a level. Weight in a distant band can pull a mark far out, and the centre too.", "The U lowers the filled states of the shell that it acts on and raises the empty ones, so these figures depend on its size.", "The shares of the highest filled and the lowest empty state are means over any states that are degenerate with them. Those within 0.3 eV can differ, since a flatter band nearby can outweigh that state.", "The rest of the states lies in shells that aren't named, such as most elements' outer s, or in no orbital, as between the atoms. At the lowest empty state it is so large that the named shells are a poor description. Most metals' empty p shells aren't projected on, so their neighbours' counts and shares take in part of that weight.", "These states are calculated without spin–orbit coupling, which would split Br 4p.", "The remaining notes are on the crystal's structure and ground state.", "In our tests on five chlorides and bromides, the gap in r²SCAN with a U was up to 1.5 eV too narrow.", "r²SCAN+U+rVV10 can choose the wrong magnetic order, or give one to a crystal that really has none."], "values": {"filled_shells": {"Mn 3d": {"electrons_per_atom": 5.2, "centre_eV": -3.09, "lower_mark_eV": -3.7, "upper_mark_eV": -1.0}, "Br 4p": {"electrons_per_atom": 5.7, "centre_eV": -1.75, "lower_mark_eV": -3.0, "upper_mark_eV": -0.9}, "Cl 3p": {"electrons_per_atom": 5.8, "centre_eV": -1.85, "lower_mark_eV": -2.7, "upper_mark_eV": -1.2}}, "shares_within_0.3_eV_of_the_valence_band_top_percent": {"Br 4p": 76, "Mn 3d": 23, "the rest": 1}, "shares_within_0.3_eV_of_the_conduction_band_bottom_percent": {"Mn 3d": 90, "Br 4p": 2, "the rest": 8}, "shares_of_the_highest_filled_state_percent": {"Br 4p": 78, "Mn 3d": 22, "the rest": 1}, "shares_of_the_lowest_empty_state_percent": {"Br 4p": 6, "the rest": 94}}, "structure": {"cell": {"a": 11.532}, "sites": [["Na", "24d", 0, 0.25, 0.25], ["Mn", "4a", 0, 0, 0], ["Br", "24e", 0.2358, 0, 0], ["Cl", "8c", 0.25, 0.25, 0.25]], "relaxed_in": "r²SCAN+U+rVV10 (U = 1.7 eV on Mn)", "starting_structure": "a calculated one, made by putting other elements into a structure from the Materials Project or the Crystallography Open Database and relaxing it with the learned potential PET-OMat"}, "ground_state": {"method": "r²SCAN+U+rVV10", "program": "our DFT code", "energy_above_hull_meV_per_atom": 9, "magnetic_order": "antiferromagnetic"}, "notes_on_the_results": {"notes": ["The remaining notes are on the crystal's structure and ground state.", "The spins lie 8.2 Å or more apart and hardly couple, so they would be paramagnetic at all but the lowest temperatures."]}, "run_times": {"this_property": ["Our DFT code, r²SCAN+U+rVV10 single point with density of states (30 atoms, 3×3×3 k-mesh, 245-point k-mesh for the density of states, spin-polarised): 81 s on 16 vCPUs (Intel Xeon)."]}}